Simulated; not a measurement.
{"formula": "Mg3Pd3In2", "space_group": "Immm", "property": "orbital make-up of the electronic states", "method": {"name": "r²SCAN, with Löwdin's projections of the states", "program": "our DFT code", "known_error": "In our tests on 61 crystals, our DFT code and VASP agreed within 0.05 eV on a centre and 1 point on a share nine times in ten, but another choice of orbitals often changes a share by 10 to 60% of itself, and typically moves a centre by 0.1 eV, or by 0.3 for an early metal's d and 0.7 for a metal's p."}, "notes": ["Our DFT code projects the states on free atoms' orbitals, made orthogonal by Löwdin's method, and our own script averages over energy, so counts and shares are approximate.", "A shell's centre is the mean energy of the middle 80% of its filled states, over all its element's atoms, and its marks are the means around their 10% and 90% points. Its count includes its share of the bonds, so a formally empty shell has one too.", "Energies are from the Fermi level, and states are counted down to −12 eV, or −17 for In 5s and In 5p. A shell may have gaps between its marks, so its centre is a mean and needn't be a level. Weight in a distant band can pull a mark far out, and the centre too.", "Densities of states are of both spins, and are converged to about 5%, except beside narrow peaks and in dips. Those at the Fermi level are averaged over about 0.1 eV, so beside a steep edge they take in its tail.", "These states are calculated without spin–orbit coupling, which would split In 5p."], "caution": "Some of these results are doubtful; see the notes after them.", "structure": {"cell": {"a": 3.051, "b": 4.531, "c": 21.526}, "sites": [["Mg", "2a", 0, 0, 0], ["Mg", "4j", 0.5, 0, 0.3943], ["Pd", "2c", 0.5, 0.5, 0], ["Pd", "4j", 0.5, 0, 0.104], ["In", "4i", 0, 0, 0.2131]], "relaxed_in": "r²SCAN", "starting_structure": "a calculated one from the Alexandria database"}, "values": {"filled_shells": {"Pd 4d": {"electrons_per_atom": 9.6, "centre_eV": -3.38, "lower_mark_eV": -4.6, "upper_mark_eV": -2.2}, "In 5s": {"electrons_per_atom": 1.2, "centre_eV": -5.55, "lower_mark_eV": -8.8, "upper_mark_eV": -1.4}, "In 5p": {"electrons_per_atom": 2.2, "centre_eV": -3.36, "lower_mark_eV": -7.3, "upper_mark_eV": -0.6}}, "states_at_the_fermi_level_per_eV_per_atom": 0.32, "mean_states_per_eV_per_atom_in_ranges_from_the_fermi_level": {"−1.5 to 0 eV": 0.31, "−0.3 to 0 eV": 0.28, "0 to 0.3 eV": 0.32, "0 to 1.5 eV": 0.34}, "shares_at_the_fermi_level_percent": {"In 5p": 25, "Pd 4d": 19, "In 5s": 8, "the rest": 48}, "states_at_the_fermi_level_per_eV_per_atom_of_its_element": {"Pd 4d": 0.16, "In 5s": 0.11, "In 5p": 0.31}}, "ground_state": {"method": "r²SCAN", "program": "our DFT code", "energy_above_hull_meV_per_atom": 42, "magnetic_order": "none"}, "notes_on_the_results": {"notes": ["Within 1.5 eV of the Fermi level the density of states, per eV and atom and averaged over about 0.1 eV, is highest (0.41) at the lower end of that range. Within 1.5 eV of the Fermi level it is lowest (0.25) at −0.35 eV.", "The rest of the states lies in shells that aren't named, such as most elements' outer s, or in no orbital, as between the atoms. At the Fermi level it is so large that the named shells are a poor description. Most metals' empty p shells aren't projected on, so their neighbours' counts and shares take in part of that weight."]}, "run_times": {"this_property": ["Our DFT code, r²SCAN single point with density of states (8 atoms, 12×12×12 k-mesh, 22×22×22 k-mesh for the density of states): 68 s on 16 vCPUs (AMD EPYC)."]}}